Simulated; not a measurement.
{"material": "amorphous SiO₂/largely crystalline HfO₂ with an oxide layer of 75% Ta and 25% Sc", "family": "dipole layers between amorphous silica and largely crystalline hafnia", "design": {"dopant": "Sc", "codopant": "Ta", "share": 75}, "added_cations_1e14_per_cm2": {"Sc": 1.81, "Ta": 5.44}, "method": "Learned potentials made this structure. NEP89 quenched the two films, and PET-MAD relaxed them, and then, with every mass set to 25 u, melted the middle of the stack at 5000 K, held it at 3200 K for 4.5 ps, cooled it to 1400 K in 9 ps and then to 100 K, and relaxed it. r²SCAN at 500 eV (PAW, Γ point, dipole correction) then relaxed it for up to 12 steps, towards 0.12 eV/Å. Atoms tagged 0 stayed where the potentials put them, and those tagged 2 moved as one body. The undoped stacks' and crystalline oxides' values were calculated beforehand in the DFT code, with the same PAW files. A threshold shift is the vacuum step of a blank, which is the same stack with a layer of HfO₂, less this stack's.", "check_against_measurements": "This method missed its check: for six elements, differences between mean shifts were 0.32 V off, where 0.25 was allowed and predicting no change gives 0.44. That supports a large change's direction, and not its size. The other quantities are unchecked. Measured with Sc alone, in other stacks: −0.05 V for a whole film of its oxide, with fixed charge taken out (Adachi et al., ECS Transactions 11(4), 157, 2007).", "limits": "There is no silicon channel, gate metal or fixed charge, and the layer was put at the interface by hand. The potentials have no explicit long-range electrostatics. PET-MAD's energies favour large dipoles more than r²SCAN's do, so it probably exaggerates differences between layers. The slab's free faces can set its gap. The melt's height is fixed by an assumed volume for each oxide, which the added thickness mostly repeats.", "note": "This is one small glass. Its step scatters from glass to glass by 0.6 to 1.2 V, depending on the layer, so only the mean of many is a prediction. A state's shares are as the DFT code divides it among the atoms, and another division would give other shares.", "zero_of_the_shifts": "The blank only adds HfO₂ to HfO₂, which should shift nothing, yet its vacuum step lies 0.26 ± 0.05 V from that of the stack with no layer, for an unknown cause. So the zero of these shifts is unsure by about that much, and those from the blank were mostly more negative than the measured ones. This layer's mean shift is negative from the blank and positive from the stack with no layer, so the calculation doesn't show which way it moves a threshold.", "threshold_shift_of_all_cells_V": {"mean": -0.075, "standard_error": 0.071, "cells": 124, "mean_from_the_stack_with_no_layer": 0.193}, "left_out_of_the_mean_because": "the gap was under 0.2 eV", "r2SCAN": {"vacuum_step_hafnia_less_silica_eV": -4.065, "slab_gap_eV": 0.058, "highest_filled_state_shares": {"O": 0.93, "Si": 0.06, "Hf": 0.0, "Ta": 0.0, "Sc": 0.0}, "lowest_empty_state_shares": {"O": 0.34, "Si": 0.0, "Hf": 0.1, "Ta": 0.44, "Sc": 0.12}, "threshold_shift_V": 2.92, "largest_force_left_eV_per_angstrom": 0.114, "dopants": {"Sc": {"effective_coordination_number": 5.21, "oxygen_bond_angstrom": 2.098, "share_of_its_oxygens_on_Si": 0.0, "share_of_its_oxygens_on_Hf": 0.67}, "Ta": {"effective_coordination_number": 4.63, "oxygen_bond_angstrom": 1.918, "share_of_its_oxygens_on_Si": 0.14, "share_of_its_oxygens_on_Hf": 0.5}}, "Si_O_Si_bridges": 46, "oxygens_on_one_Si": 4, "O_O_bonds": 0}, "structure_from_the_learned_potentials": {"cell_angstrom": [10.5, 10.5, 30.0], "elements": "O O O O O O O O O Si O O Si Si O Si Si Si O O O O O O O Si O O O O O Si O O O O O O O O O O Si Si Si O Si O O O Si O O O Si Si O O Si Si Si O Si O Si Si O O Si O Si Si O Hf O O Hf Hf Hf O O Hf Hf O O O O Hf O O O O Hf Hf Hf Hf Hf O O O O Hf Hf O O O Hf O Hf O O O Hf Hf O O Hf O O Hf O Hf O O O Hf Hf O O O O O O Hf O O O O O O O O O O O O O O O O O Ta O Sc Ta O Ta O Ta O Ta O O O O O Sc Ta O O", "tags": "01101110110101000101001000100111001000011100110111111101000100000100111121112212122111121122111111222112222212221121222222121221111122122212111111111111111111111111111111", "positions_angstrom": [[2.528, 2.356, 8.014], [2.739, 7.667, 11.254], [8.965, 7.777, 10.16], [9.384, 2.866, 5.742], [4.116, 2.08, 10.482], [2.97, 4.422, 10.997], [9.41, 9.198, 13.353], [5.701, 1.542, 8.4], [2.775, 10.324, 11.577], [1.574, 7.592, 10.178], [9.777, 0.232, 6.011], [0.63, 6.412, 10.726], [1.121, 2.605, 8.788], [9.508, 0.103, 12.494], [4.651, 5.591, 5.472], [5.046, 5.304, 8.626], [5.757, 1.38, 6.787], [9.677, 9.208, 9.951], [10.267, 6.33, 7.827], [8.672, 5.713, 18.656], [6.161, 8.542, 8.129], [0.676, 4.146, 8.632], [4.628, 8.688, 12.589], [8.3, 8.687, 6.46], [2.06, 7.514, 8.612], [2.782, 2.344, 6.396], [6.352, 0.049, 12.505], [6.246, 7.569, 5.686], [6.214, 5.723, 7.594], [0.744, 8.997, 10.258], [9.068, 10.287, 10.968], [9.53, 6.477, 10.932], [2.756, 3.814, 5.708], [6.211, 10.37, 6.312], [6.7, 2.084, 10.868], [10.495, 1.789, 7.947], [9.468, 9.701, 8.466], [2.093, 6.323, 6.303], [4.251, 1.66, 6.174], [4.34, 9.185, 9.914], [1.442, 2.266, 10.324], [6.549, 8.41, 10.82], [6.706, 8.83, 6.632], [8.045, 3.649, 6.328], [3.617, 9.0, 11.361], [2.622, 2.202, 12.63], [3.29, 5.213, 6.29], [7.067, 8.096, 13.376], [0.489, 0.645, 12.567], [4.972, 6.632, 9.562], [2.074, 0.696, 12.709], [5.596, 4.005, 9.418], [8.519, 1.332, 12.874], [9.117, 6.617, 12.502], [1.117, 7.121, 7.341], [6.984, 1.528, 12.357], [1.428, 1.684, 5.747], [7.371, 4.934, 5.5], [9.78, 4.975, 8.593], [2.809, 2.867, 11.11], [6.162, 5.963, 5.989], [6.855, 2.518, 6.351], [9.676, 9.382, 6.895], [8.59, 4.231, 7.768], [10.389, 1.69, 6.315], [5.542, 8.153, 9.554], [3.717, 4.89, 7.82], [0.492, 8.458, 6.65], [6.194, 8.946, 12.315], [9.06, 5.198, 10.055], [5.513, 2.427, 9.77], [8.64, 7.774, 13.562], [3.553, 9.112, 24.528], [3.274, 4.22, 19.434], [9.004, 3.348, 19.515], [6.87, 6.912, 16.875], [1.804, 2.711, 24.098], [1.804, 7.96, 24.096], [10.494, 4.494, 18.764], [7.056, 6.671, 24.464], [3.784, 0.212, 20.864], [3.553, 5.296, 22.998], [5.304, 7.959, 24.096], [3.145, 6.55, 16.458], [7.986, 2.033, 16.076], [5.178, 5.252, 19.022], [7.09, 5.56, 20.824], [0.057, 0.047, 22.997], [10.43, 5.781, 16.868], [10.496, 5.586, 20.686], [0.052, 3.862, 24.522], [5.302, 9.427, 22.708], [2.082, 1.43, 20.419], [5.4, 1.456, 20.348], [5.175, 6.869, 20.343], [10.38, 9.675, 19.183], [7.081, 4.185, 19.258], [7.15, 4.372, 17.151], [0.055, 6.672, 24.464], [3.555, 1.422, 24.47], [1.804, 4.176, 22.706], [6.842, 8.598, 18.106], [3.677, 9.529, 18.895], [8.806, 9.43, 22.704], [1.806, 1.449, 22.516], [8.807, 6.701, 22.51], [8.804, 2.709, 24.091], [0.055, 9.114, 24.522], [8.562, 1.631, 20.48], [7.051, 3.86, 24.517], [5.3, 1.448, 22.51], [7.055, 1.42, 24.461], [8.717, 6.998, 20.339], [1.649, 7.02, 20.416], [5.304, 6.698, 22.513], [10.422, 0.651, 20.716], [5.302, 2.71, 24.091], [8.803, 4.179, 22.703], [8.809, 1.451, 22.508], [0.053, 5.295, 22.996], [1.806, 6.698, 22.513], [7.054, 0.044, 22.995], [3.401, 5.593, 20.884], [3.554, 3.863, 24.524], [10.435, 3.125, 17.199], [7.053, 5.296, 22.996], [3.554, 0.045, 23.002], [0.437, 0.102, 17.479], [7.162, 9.806, 16.657], [3.088, 9.79, 16.955], [3.757, 2.792, 20.705], [10.462, 8.184, 20.687], [1.807, 9.424, 22.704], [8.805, 7.962, 24.092], [7.094, 0.306, 20.87], [3.554, 6.671, 24.468], [0.054, 1.421, 24.468], [5.301, 4.177, 22.702], [6.864, 7.968, 20.187], [7.054, 9.112, 24.521], [6.914, 2.847, 20.815], [1.828, 10.14, 19.58], [1.43, 3.18, 19.554], [3.446, 8.047, 20.381], [2.422, 10.414, 14.115], [5.583, 10.332, 18.771], [8.725, 0.817, 18.5], [1.302, 8.054, 18.488], [5.385, 1.951, 15.999], [8.213, 4.62, 14.963], [8.844, 7.163, 15.078], [3.764, 2.213, 16.952], [3.603, 4.01, 17.379], [6.707, 1.023, 17.334], [8.415, 5.847, 16.403], [5.888, 2.513, 18.612], [6.692, 3.44, 15.162], [3.418, 1.4, 18.6], [1.446, 7.018, 16.923], [6.46, 2.633, 13.486], [1.651, 10.288, 15.792], [10.478, 0.809, 15.228], [2.309, 1.735, 16.007], [1.032, 8.396, 15.753], [8.838, 8.386, 18.696], [4.91, 7.8, 18.369], [4.992, 5.838, 16.94], [9.701, 1.512, 16.754], [1.803, 5.65, 18.778], [5.367, 4.706, 15.293]]}, "structure_after_r2SCAN": {"cell_angstrom": [10.5, 10.5, 30.0], "elements": "O O O O O O O O O Si O O Si Si O Si Si Si O O O O O O O Si O O O O O Si O O O O O O O O O O Si Si Si O Si O O O Si O O O Si Si O O Si Si Si O Si O Si Si O O Si O Si Si O Hf O O Hf Hf Hf O O Hf Hf O O O O Hf O O O O Hf Hf Hf Hf Hf O O O O Hf Hf O O O Hf O Hf O O O Hf Hf O O Hf O O Hf O Hf O O O Hf Hf O O O O O O Hf O O O O O O O O O O O O O O O O O Ta O Sc Ta O Ta O Ta O Ta O O O O O Sc Ta O O", "tags": "01101110110101000101001000100111001000011100110111111101000100000100111121112212122111121122111111222112222212221121222222121221111122122212111111111111111111111111111111", "positions_angstrom": [[2.528, 2.356, 8.014], [2.708, 7.707, 11.266], [8.923, 7.765, 10.141], [9.384, 2.866, 5.742], [4.142, 2.109, 10.505], [2.995, 4.513, 10.965], [9.389, 9.281, 13.358], [5.701, 1.542, 8.4], [2.742, 10.37, 11.502], [1.558, 7.582, 10.172], [9.777, 0.232, 6.011], [0.607, 6.427, 10.756], [1.121, 2.605, 8.788], [9.481, 0.156, 12.437], [4.651, 5.591, 5.472], [5.046, 5.304, 8.626], [5.757, 1.38, 6.787], [9.645, 9.191, 9.939], [10.267, 6.33, 7.827], [8.493, 5.844, 18.569], [6.161, 8.542, 8.129], [0.676, 4.146, 8.632], [4.586, 8.782, 12.563], [8.3, 8.687, 6.46], [2.06, 7.514, 8.612], [2.782, 2.344, 6.396], [6.325, 0.117, 12.502], [6.246, 7.569, 5.686], [6.214, 5.723, 7.594], [0.702, 8.976, 10.279], [9.005, 10.267, 10.951], [9.507, 6.481, 10.922], [2.756, 3.814, 5.708], [6.211, 10.37, 6.312], [6.739, 2.107, 10.804], [10.495, 1.789, 7.947], [9.468, 9.701, 8.466], [2.093, 6.323, 6.303], [4.251, 1.66, 6.174], [4.319, 9.186, 9.881], [1.473, 2.287, 10.324], [6.524, 8.461, 10.811], [6.706, 8.83, 6.632], [8.045, 3.649, 6.328], [3.581, 9.041, 11.313], [2.62, 2.28, 12.594], [3.29, 5.213, 6.29], [7.018, 8.184, 13.363], [0.456, 0.708, 12.479], [4.976, 6.634, 9.573], [2.042, 0.798, 12.573], [5.624, 4.018, 9.407], [8.502, 1.387, 12.835], [9.083, 6.687, 12.501], [1.117, 7.121, 7.341], [6.98, 1.571, 12.285], [1.428, 1.684, 5.747], [7.371, 4.934, 5.5], [9.78, 4.975, 8.593], [2.84, 2.986, 11.063], [6.162, 5.963, 5.989], [6.855, 2.518, 6.351], [9.676, 9.382, 6.895], [8.59, 4.231, 7.768], [10.389, 1.69, 6.315], [5.528, 8.153, 9.537], [3.717, 4.89, 7.82], [0.492, 8.458, 6.65], [6.149, 9.022, 12.281], [9.06, 5.189, 10.066], [5.507, 2.448, 9.741], [8.59, 7.869, 13.507], [3.358, 9.286, 24.433], [3.092, 4.381, 19.356], [8.822, 3.504, 19.465], [6.688, 7.026, 16.789], [1.609, 2.885, 24.003], [1.609, 8.134, 24.001], [10.321, 4.617, 18.679], [6.86, 6.845, 24.37], [3.584, 0.355, 20.789], [3.358, 5.47, 22.902], [5.109, 8.133, 24.002], [2.995, 6.647, 16.448], [7.878, 2.17, 15.986], [5.003, 5.4, 18.936], [6.913, 5.704, 20.74], [-0.138, 0.221, 22.902], [10.266, 5.877, 16.814], [10.306, 5.734, 20.611], [-0.144, 4.036, 24.426], [5.107, 9.601, 22.613], [1.895, 1.574, 20.318], [5.195, 1.599, 20.23], [4.974, 7.032, 20.229], [10.186, 9.814, 19.074], [6.892, 4.332, 19.153], [6.953, 4.497, 17.061], [-0.14, 6.846, 24.369], [3.36, 1.596, 24.375], [1.609, 4.35, 22.611], [6.665, 8.714, 18.001], [3.507, 9.688, 18.78], [8.611, 9.604, 22.609], [1.611, 1.623, 22.421], [8.612, 6.875, 22.415], [8.609, 2.883, 23.996], [-0.14, 9.288, 24.427], [8.378, 1.773, 20.377], [6.856, 4.034, 24.422], [5.105, 1.622, 22.415], [6.86, 1.594, 24.366], [8.535, 7.136, 20.242], [1.456, 7.178, 20.307], [5.109, 6.872, 22.418], [10.24, 0.789, 20.645], [5.107, 2.884, 23.996], [8.608, 4.353, 22.608], [8.614, 1.625, 22.413], [-0.142, 5.469, 22.901], [1.611, 6.872, 22.418], [6.859, 0.218, 22.9], [3.228, 5.75, 20.804], [3.359, 4.037, 24.429], [10.307, 3.213, 17.168], [6.858, 5.47, 22.901], [3.359, 0.219, 22.907], [0.21, 0.119, 17.303], [7.084, 9.93, 16.587], [2.946, 9.891, 16.872], [3.569, 2.944, 20.618], [10.282, 8.337, 20.597], [1.612, 9.598, 22.609], [8.61, 8.136, 23.998], [6.897, 0.461, 20.783], [3.358, 6.845, 24.373], [-0.141, 1.595, 24.373], [5.106, 4.351, 22.607], [6.682, 8.099, 20.099], [6.859, 9.286, 24.426], [6.707, 2.984, 20.69], [1.635, 10.312, 19.425], [1.257, 3.318, 19.483], [3.23, 8.204, 20.281], [2.351, 10.513, 14.028], [5.44, 10.467, 18.659], [8.594, 0.967, 18.424], [1.076, 8.164, 18.381], [5.29, 2.043, 15.909], [8.058, 4.756, 14.882], [8.758, 7.288, 15.058], [3.699, 2.334, 16.903], [3.456, 4.121, 17.328], [6.617, 1.14, 17.254], [8.263, 5.972, 16.315], [5.7, 2.643, 18.486], [6.559, 3.533, 15.043], [3.316, 1.503, 18.553], [1.281, 7.126, 16.813], [6.423, 2.696, 13.4], [1.543, 10.396, 15.656], [10.446, 1.03, 15.096], [2.24, 1.811, 15.999], [0.936, 8.496, 15.624], [8.648, 8.518, 18.622], [4.732, 7.962, 18.316], [4.849, 5.887, 16.784], [9.591, 1.625, 16.62], [1.623, 5.776, 18.715], [5.188, 4.756, 15.17]]}, "run_times": ["melt and quench of 2 cells with the learned potential PET-MAD, 64 runs (170 atoms): 2,195 to 5,505 s each on 4 vCPUs (AMD EPYC, Intel Xeon).", "r²SCAN relaxation, 126 runs (170 atoms): 146 to 971 s each on 16 vCPUs (AMD EPYC, Intel Xeon).", "HSE06 single point, 4 runs (170 atoms): 446 to 531 s each on 16 vCPUs (AMD EPYC)."]}